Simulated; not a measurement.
{"formula": "ScB2", "space_group": "P6/mmm", "property": "the formation energy and the cohesive energy", "method": {"name": "the RPA on formation and cohesion, starting from the crystal as relaxed in r²SCAN", "program": "VASP 6.6.1", "as_run": ["VASP calculated the energy by the RPA, with exact exchange, on r²SCAN's orbitals, for the structure that r²SCAN relaxed, and moved no atom."], "by_quantity": ["formation energy, cohesive energy: RPA"], "in_general": "Exact exchange plus correlation in the random-phase approximation (RPA), on r²SCAN's orbitals, for the relaxed crystal, its elements and most free atoms, without vibrations. It takes metals and magnets. In our tests it missed 41 measured formation enthalpies by 0.05 eV per atom on average, and r²SCAN by 0.07. Twelve light insulators' cohesive energies were 0.1 to 0.4 eV per atom below the measurements in Goldzak et al. (2022). VASP gives the exchange and correlation energies. In a second check, our DFT code repeats them for the crystal and most elements, but no free atom. Our own scripts combine and extrapolate runs with several cutoffs, k-meshes, boxes and frozen cores.", "caveats": ["The error is judged from the changes with the k-mesh and from tests against a second program. The cohesive energy's error also has an allowance for the free atoms, which is largest, and partly a guess, for an open d shell. Both errors leave out the RPA's own error.", "The RPA's orbitals, r²SCAN's and not PBEsol's, were chosen here partly because they matched measured energies and volumes slightly better, in tests that may have included this crystal."]}, "notes": ["VASP calculated the energy by the RPA, with exact exchange, on r²SCAN's orbitals, for the structure that r²SCAN relaxed, and moved no atom.", "The error is judged from the changes with the k-mesh and from tests against a second program. The cohesive energy's error also has an allowance for the free atoms, which is largest, and partly a guess, for an open d shell. Both errors leave out the RPA's own error. Between two forms of one formula the elements cancel, which usually leaves an error of 0.01 to 0.025 eV per atom. The calculations went as far as 150 k-points for ScB₂."], "structure": {"cell": {"a": 3.142, "c": 3.526}, "sites": [["Sc", "1a", 0, 0, 0], ["B", "2d", "1/3", "2/3", 0.5]], "relaxed_in": "r²SCAN", "starting_structure": "a measured one from the Crystallography Open Database"}, "values": {"formation_energy_by_the_RPA_in_eV_per_atom": -0.88, "cohesive_energy_by_the_RPA_in_eV_per_atom": 5.92}, "notes_on_the_results": {"notes": ["Formation energy by the RPA: −0.88 ± 0.03 eV per atom, from hcp Sc (space group P6_3/mmc) and α-rhombohedral B (space group R-3m), whose energies were found beforehand. Solid Sc and B are as r²SCAN+rVV10 relaxed them.", "r²SCAN itself gives a formation energy of −0.903 eV per atom. From the RPA's forms of the elements, without the false moments that it gives metallic Sc, it would give about −0.92.", "Cohesive energy by the RPA: 5.92 ± 0.10 eV per atom, from free atoms, without zero-point motion. For comparison, it gives 3.9 ± 0.3 for hcp Sc and 5.59 for α-rhombohedral B, in eV per atom.", "r²SCAN itself gives a cohesive energy of 6.37 eV per atom. On the same structure as the RPA, exact exchange alone gives 3.9 eV per atom."], "on_the_method": {"uncertainty_of_the_calculation": {"formation energy": "0.03 eV per atom", "cohesive energy": "0.1 eV per atom"}}}, "run_times": {"this_calculation": ["Choice of k-meshes: 1 s on 4 vCPUs (AMD EPYC).", "VASP, r²SCAN ground state (3 atoms, 18×18×18 k-mesh): 38 s on 16 vCPUs (AMD EPYC).", "VASP, RPA@r²SCAN total energy with its ground state (3 atoms, 3×3×3 k-mesh, 460 eV cutoff, all bands, 307 eV response cutoff): 67 s on 16 vCPUs (AMD EPYC).", "VASP, RPA@r²SCAN total energy at reduced cutoffs with its ground state, 3 runs (3 atoms, 380 eV cutoff, bands to 220 eV, 150 eV response cutoff): from 28 s (3×3×3 k-mesh) to 2.0 min (150 k-points) on 16 vCPUs, summing to 3.3 min.", "Together these used 81 vCPU-minutes."]}}